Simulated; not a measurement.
{"formula": "WO3", "space_group": "P2_1/c", "property": "Seebeck coefficient against doping and temperature", "of": {"carriers": "electrons"}, "method": {"name": "Boltzmann equation at a constant relaxation time, on r²SCAN's bands with spin–orbit coupling", "program": "The DFT code and BoltzTraP2 26.3.1"}, "notes": ["BoltzTraP2 interpolated the bands from 291 k-points that symmetry leaves distinct, and misses further points near the edges by about 2 meV.", "Each mass is that of one parabolic band with as many electrons and the same conductivity or Seebeck coefficient.", "While one sign of carrier conducts, the coefficient depends on how the relaxation time changes with energy, and not on its length. The second set of values has scattering in proportion to the density of states, which in doped crystals missed measurements by more, nearly always falling short, and sometimes had the wrong sign.", "The highest power factor is sought among the dopings of 10¹⁷ to 10²¹ per cm³ that give the coefficient the carriers' own sign, and leave the Fermi level within 0.5 eV of the gap.", "Doping only moves the Fermi level in the static crystal's bands, which is crude at 10²¹ per cm³. Phonon drag and polarons are left out, and whether the crystal can be so doped or so heated isn't calculated.", "The remaining notes are on the crystal's structure and ground state.", "The gap in r²SCAN is typically 20 to 30% too narrow, by our tests."], "caution": "Some of these results are doubtful; see the notes after them.", "structure": {"cell": {"a": 7.341, "b": 7.554, "c": 10.603, "beta": 133.12}, "sites": [["W", "4e", 0.0331, 0.0301, 0.2807], ["W", "4e", 0.4688, 0.5255, 0.7168], ["O", "4e", 0.0229, 0.2406, 0.7353], ["O", "4e", 0.2134, 0.0106, 0.9951], ["O", "4e", 0.2238, 0.0355, 0.5055], ["O", "4e", 0.2787, 0.5339, 0.2787], ["O", "4e", 0.2801, 0.5336, 0.7807], ["O", "4e", 0.5026, 0.7405, 0.2206]], "relaxed_in": "r²SCAN", "starting_structure": "a measured one from the Crystallography Open Database"}, "values": {"net_doping_per_cm3": [1e+18, 1e+19, 1e+20, 1e+21], "seebeck_coefficient_microvolt_per_K": {"300 K": [-511, -319, -151, -26], "600 K": [-606, -408, -215, -58], "900 K": [-651, -452, -256, -87]}, "seebeck_coefficient_with_scattering_by_density_of_states_microvolt_per_K": {"300 K": [-410, -223, -104, -7], "600 K": [-545, -350, -177, -24], "900 K": [-604, -407, -218, -45]}, "seebeck_coefficient_by_axis_microvolt_per_K": {"best conducting": {"300 K": [-512, -320, -152, -28], "600 K": [-608, -410, -217, -61], "900 K": [-653, -455, -259, -90]}, "second": {"300 K": [-514, -322, -152, -20], "600 K": [-605, -407, -213, -43], "900 K": [-644, -446, -249, -68]}, "third": {"300 K": [-418, -226, -72, -137], "600 K": [-558, -364, -208, -214], "900 K": [-744, -550, -382, -236]}}, "conductivity_over_relaxation_time_1e18_per_ohm_m_s": {"300 K": [0.058, 0.57, 5.7, 49], "600 K": [0.056, 0.56, 5.5, 48], "900 K": [0.054, 0.53, 5.3, 46]}, "conductivity_over_relaxation_time_by_axis_1e18_per_ohm_m_s": {"best conducting": {"300 K": [0.094, 0.94, 9.4, 83], "600 K": [0.092, 0.92, 9.2, 82], "900 K": [0.089, 0.89, 8.9, 80]}, "second": {"300 K": [0.074, 0.74, 7.5, 61], "600 K": [0.073, 0.73, 7.2, 58], "900 K": [0.069, 0.69, 6.8, 54]}, "third": {"300 K": [0.0044, 0.04, 0.2, 1.9], "600 K": [0.0022, 0.021, 0.17, 3.6], "900 K": [0.0023, 0.023, 0.23, 5.4]}}, "fermi_level_above_the_conduction_band_bottom_eV": {"300 K": [-0.08, -0.01, 0.07, 0.32], "600 K": [-0.22, -0.1, 0.03, 0.31], "900 K": [-0.39, -0.21, -0.02, 0.29]}, "conductivity_mass_in_electron_masses": {"300 K": [0.49, 0.49, 0.5, 0.58], "600 K": [0.51, 0.51, 0.51, 0.59], "900 K": [0.53, 0.53, 0.53, 0.61]}, "seebeck_mass_in_electron_masses": {"300 K": [1.1, 1.2, 1.3, 0.88], "600 K": [1.2, 1.2, 1.2, 0.98], "900 K": [1.1, 1.1, 1.1, 1.0]}, "highest_power_factor_over_relaxation_time_1e10_W_per_m_K2_s": {"300 K": 13, "600 K": 28, "900 K": 43}, "doping_at_that_power_factor_per_cm3": {"300 K": 1e+20, "600 K": 2e+20, "900 K": 3e+20}, "seebeck_coefficient_at_that_power_factor_microvolt_per_K": {"300 K": -138, "600 K": -160, "900 K": -163}, "gap_of_these_bands_eV": 1.96}, "ground_state": {"method": "r²SCAN", "program": "dft", "energy_above_hull_meV_per_atom": 0, "magnetic_order": "none"}, "notes_on_the_results": {"notes": ["The bands have a gap of 1.96 eV, against a gap of 2.04 eV without spin–orbit coupling.", "Within 0.3 eV of their bottom, the conduction bands have minima at Γ (one valley) and at the zone-boundary point k = (0, 0, 0.5) (one valley, 0.07 eV higher). Here k is in the reciprocal axes of the conventional cell. Valleys with a barrier of under 15 meV between them count as one.", "The values without an axis are for grains of all orientations side by side. In so low a symmetry the axes are the conductivity's principal ones, which are found anew at each doping and temperature. It can conduct under 5% as well along the third as it does at best, so the coefficient there is of little use."], "on_the_method": {"known_error": "In our only tests with gaps over 1 eV in r²SCAN, on three oxides and TiCoSb, whose gaps reach 2.2 eV, it fell short of all 14 measured coefficients, typically by a third."}}, "run_times": {"this_property": ["r²SCAN+SOC single point with band energies, 3 runs (32 atoms, 3×3×3 k-mesh): from 35 s (bands at 33 k-points) to 2.2 min (bands at 150 k-points) on 16 vCPUs (AMD EPYC), summing to 4.8 min.", "BoltzTraP2, band interpolation and Boltzmann transport (32 atoms, 30 bands, 291 irreducible k-points): 6 s on 4 vCPUs (AMD EPYC).", "BoltzTraP2, band interpolation and search for valleys (32 atoms, 30 bands, 291 irreducible k-points): 3 s on 4 vCPUs (AMD EPYC).", "Together these used 77 vCPU-minutes."]}}